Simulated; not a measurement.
{"formula": "MgZr3", "space_group": "Pmmn", "property": "optical response and colour of a metal", "method": {"name": "r²SCAN", "program": "dft", "known_error": "In our tests on 21 metals, its reflectance near 633 nm missed the measured one by 4 percentage points in the median, but by 19 to 28 in copper, TiN and AuAl₂, and in an earlier test by 38 in VN."}, "notes": ["The spectrum is that of independent particles, without local fields or spin–orbit coupling. The free electrons' damping isn't calculated, but taken as 0.1 eV. The transitions between bands are smeared by 0.1 eV, and their lifetimes, which would smooth peaks and dips, are left out.", "A reflectance is a flat surface's at normal incidence, and the colour is that of its mirror reflection in daylight. They and ε are means over polarisations. The film is free-standing and has that mean ε, and the sunlight is AM1.5G. The sphere is far smaller than the wavelength, and a value for a range is a mean over photon energy.", "The lowest plasmon is taken as the first energy at which ε₁ rises through zero with an ε₂ under 2, or under 5 if that zero is sharp. The strongest peak of energy loss can lie far higher. Over 8 eV ε₁ often grazes zero, so the plasmon can be many eV wide, and another zero could have counted. Its energy hasn't been tested against measurement."], "caution": "The crystal's structure or ground state is in some doubt; see the notes after the results.", "structure": {"origin_choice": 2, "cell": {"a": 5.186, "b": 6.271, "c": 5.59}, "sites": [["Mg", "2a", 0.25, 0.25, 0.163], ["Zr", "2b", 0.25, 0.75, 0.1548], ["Zr", "4e", 0.25, 0.5021, 0.6598]], "relaxed_in": "r²SCAN", "starting_structure": "a calculated one from the Open Quantum Materials Database"}, "values": {"unscreened_plasma_energy_of_free_electrons_eV": 2.25, "least_unscreened_plasma_energy_over_polarisations_eV": 2.12, "polarisation_of_plasmon_and_onset": "along a", "lowest_plasmon_eV": 15.0, "interband_onset_eV": null, "reflectance_percent": {"450 nm": 57, "550 nm": 58, "633 nm": 58, "650 nm": 59}, "permittivity_at_633_nm": {"ε1": -1.8, "ε2": 24}, "interband_ε2": {"0.5 eV": 75, "0.75 eV": 58, "1 eV": 48, "1.25 eV": 40, "1.5 eV": 29, "2 eV": 24, "3 eV": 16, "5 eV": 5.7}, "plasmonic_quality_−ε1/ε2_at_633_nm": 0.07, "colour_CIELAB": {"L*": 81, "a*": -1, "b*": 1, "C*": 2}, "sunlight_absorbed_by_an_opaque_piece_percent": 38, "daylight_through_a_10_nm_film_percent": 19, "width_of_hyperbolic_range_eV": 0.0, "absorption_of_a_small_sphere_in_water_um2_per_um3": {"400 to 700 nm": 14, "700 to 1350 nm": 4.4}, "mean_interband_ε2_from_800_to_2500_nm": 48}, "ground_state": {"method": "r²SCAN", "program": "dft", "energy_above_hull_meV_per_atom": 63, "magnetic_order": "none"}, "notes_on_the_results": {"notes": ["The free electrons' plasma energy is 2.25 eV (2.5 along a, 2.1 along b and 2.1 along c). The plasmon is given for light polarised along a, where the crystal conducts best. That polarisation's ε₁ first rises through zero at 0.18 eV, but with an ε₂ of 232 that is too damped to count as a plasmon. The lowest zero that is sharp, or has little loss, is the plasmon at 15.00 eV.", "For light polarised along a, the ε₂ of the transitions between bands is already over 1 at 0.3 eV, the lowest energy that is looked at, so no onset is given. A clear window, in which it stays under 1 just above the plasmon, is looked for only where the plasmon lies under 5 eV.", "At 633 nm, by axis, ε is −4.6 + 22i along a, 1.1 + 25i along b and −1.9 + 26i along c. Depending on the polarisation, it reflects 59% along a, 57% along b and 59% along c, a contrast of 3 points by the unrounded values.", "The absorption of a small sphere of it in water has no strong, clear peak between 0.5 and 5 eV, but rises to 93 μm² per μm³ by 5 eV. The sphere's plasmon needs ε₁ near −3.5 and a small ε₂.", "From 0.3 eV, the lowest energy that is looked at, to 1.28 eV, ε₁ is negative for one polarisation and positive for another, and that is the widest of several such stretches. But to count as hyperbolic it has to be larger in size than ε₂ in both, and no such range is 0.05 eV wide. Within that stretch it comes nearest at 1.00 eV, where ε is −9.6 + 45i along a, 0.47 + 51i along b and 14 + 50i along c.", "The remaining notes are on the crystal's structure and ground state.", "Another structure of this formula, one from Alexandria in space group P4/mmm, lies 29 meV per atom below the crystal."]}, "run_times": {"this_property": ["r²SCAN single point with independent-particle optics (8 atoms, 336 k-points, 168-point k-mesh for the optics, 129 bands, k·p interpolation between the k-points): 2.1 min on 4 vCPUs (Intel Xeon)."]}}